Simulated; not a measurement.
{"formula": "C5H6BrClN4", "space_group": "C2/c", "property": "effective masses", "method": {"name": "r²SCAN+rVV10 without spin–orbit coupling or phonons, as the bare bands' conductivity masses, averaged over each edge's carriers at 300 K", "program": "The DFT code and BoltzTraP2 26.3.1"}, "notes": ["A carrier's mass is the harmonic mean over directions.", "The distance to the next band is the least at one k-point, among the states within 0.1 eV of the edge.", "A density-of-states mass gives the effective density of states at 300 K, and can lie under the conductivity mass where a band isn't parabolic.", "Values are capped at 50 mₑ. A heavier mass is only rough, and the interpolation's noise can make it far too light.", "Coordinates of k are in the reciprocal axes of the conventional cell.", "The remaining notes are on the crystal's structure and ground state.", "In a crystal of molecules, the gap in r²SCAN+rVV10 was typically 35 to 45% narrower than by G₀W₀ in our tests."], "structure": {"cell": {"a": 9.544, "b": 10.669, "c": 15.008, "beta": 105.15}, "sites": [["C", "8f", 0.1164, 0.0507, 0.3968], ["C", "8f", 0.1164, 0.354, 0.5371], ["C", "8f", 0.189, 0.4153, 0.482], ["C", "8f", 0.1921, 0.3421, 0.6318], ["C", "8f", 0.2186, 0.2461, 0.7827], ["H", "8f", 0.0763, 0.0382, 0.1979], ["H", "8f", 0.0742, 0.0133, 0.5877], ["H", "8f", 0.0482, 0.2225, 0.6613], ["H", "8f", 0.1712, 0.1631, 0.8056], ["H", "8f", 0.1686, 0.2736, 0.2156], ["H", "8f", 0.2164, 0.3232, 0.8302], ["N", "8f", 0.0184, 0.0023, 0.1363], ["N", "8f", 0.1357, 0.2761, 0.6899], ["N", "8f", 0.1776, 0.1046, 0.3355], ["N", "8f", 0.1782, 0.0387, 0.488], ["Br", "8f", 0.0686, 0.2818, 0.0066], ["Cl", "8f", 0.1084, 0.4347, 0.3648]], "relaxed_in": "r²SCAN+rVV10", "starting_structure": "a measured one from the Crystallography Open Database"}, "values": {"electron_mass_mₑ": 17, "electron_masses_by_direction_mₑ": {"at 17° from the normal to the ab plane": 7.5, "along b": 42, "at 17° from a": "over 50"}, "electron_density_of_states_mass_mₑ": 12, "effective_density_of_conduction_states_at_300_K_per_cm3": 1.1e+21, "conduction_bottom_at": "near k = (0, 0.53, 0)", "distance_to_the_next_conduction_band_eV": 0.0, "hole_mass_mₑ": 26, "hole_masses_by_direction_mₑ": {"along b": 16, "at 7° from a": 26, "at 7° from the normal to the ab plane": "over 50"}, "hole_density_of_states_mass_mₑ": 17, "effective_density_of_valence_states_at_300_K_per_cm3": 1.8e+21, "valence_top_at": "near k = (0, 0.53, 0)", "distance_to_the_next_valence_band_eV": 0.0}, "ground_state": {"method": "r²SCAN+rVV10", "program": "dft", "energy_above_hull_meV_per_atom": 236, "magnetic_order": "none"}, "notes_on_the_results": {"notes": ["Electrons, whose edge lies at a point near k = (0, 0.53, 0): 7.45 mₑ at 17° from the normal to the ab plane, 41.8 along b and 50 at 17° from a, with a harmonic mean of 16.9. Their density-of-states mass, with all bands and valleys, is 12.3 mₑ. At the edge's own wavevector, the next band lies 0.09 eV higher. Among the states within 0.1 eV of the edge, that vertical distance falls to zero.", "Holes, whose edge lies at a point near k = (0, 0.53, 0): 16.1 mₑ along b, 26.1 at 7° from a and 73 at 7° from the normal to the ab plane, with a harmonic mean of 26.3. Their density-of-states mass, with all bands and valleys, is 17.1 mₑ. At the edge's own wavevector, the next band lies 0.07 eV lower. Among the states within 0.1 eV of the edge, that vertical distance falls to zero."], "on_the_method": {"known_error": "We have no test on crystals of molecules or on bands as narrow as its electrons' and holes', whose masses depend strongly on the functional, and whose real carriers often hop as small polarons."}}, "run_times": {"this_property": ["r²SCAN+rVV10 single point with band energies, 6 runs (68 atoms, 18 k-points): from 9 s (bands at 24 k-points) to 2.4 min (bands at 175 k-points) on 16 vCPUs, summing to 6.4 min.", "BoltzTraP2, band interpolation and Boltzmann transport (68 atoms, 10 bands, 262 irreducible k-points): 3 s on 4 vCPUs (AMD EPYC).", "Together these used 1.7 vCPU-hours."]}}